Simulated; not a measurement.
{"formula": "Sr2Au7In2", "space_group": "C2/m", "property": "electric field gradients and quadrupole couplings", "method": {"name": "r²SCAN", "program": "dft", "known_error": "These runs use's own PAW data, which differ from the ground state's."}, "notes": ["The gradients are for atoms at rest. Vzz is the tensor's principal value of largest size. A coupling is the size of eQVzz/h, for the isotope's tabulated quadrupole moment Q (Stone, IAEA, INDC(NDS)-0833, 2021). A site's number counts its element's sites in the structure's order.", "Spin–orbit coupling is left out, which can move the gradients at and beside Au and In. In our tests it moved some heavy elements' by next to nothing, and Bi's in Bi₂Se₃ by over half."], "caution": "Some of these results are doubtful; see the notes after them.", "structure": {"cell": {"a": 10.657, "b": 9.397, "c": 5.668, "beta": 117.49}, "sites": [["Sr", "4g", 0, 0.2269, 0], ["Au", "2c", 0, 0, 0.5], ["Au", "4i", 0.264, 0, 0.0192], ["Au", "8j", 0.1617, 0.247, 0.6529], ["In", "4i", 0.3038, 0, 0.5491]], "relaxed_in": "r²SCAN", "starting_structure": "a calculated one from the Alexandria database"}, "values": {"sites": {"Sr": {"Vzz_1e21_V_per_m2": 6.76, "asymmetry": 0.25, "isotope": "87Sr", "quadrupole_coupling_size_MHz": 49.9, "highest_NQR_line_MHz": 8.27}, "Au1": {"Vzz_1e21_V_per_m2": 31.7, "asymmetry": 0.45, "Vzz_axis": "at 84° to its shortest bond (to Au)", "isotope": "197Au", "quadrupole_coupling_size_MHz": 419, "highest_NQR_line_MHz": 216}, "Au2": {"Vzz_1e21_V_per_m2": 19.0, "asymmetry": 0.01, "Vzz_axis": "at 78° to its shortest bond (to In)", "isotope": "197Au", "quadrupole_coupling_size_MHz": 251, "highest_NQR_line_MHz": 126}, "Au3": {"Vzz_1e21_V_per_m2": -19.0, "asymmetry": 0.09, "Vzz_axis": "at 30° to its shortest bond (to In)", "isotope": "197Au", "quadrupole_coupling_size_MHz": 251, "highest_NQR_line_MHz": 126}, "In": {"Vzz_1e21_V_per_m2": 17.5, "asymmetry": 0.14, "isotope": "115In", "quadrupole_coupling_size_MHz": 328, "highest_NQR_line_MHz": 54.5}}}, "ground_state": {"method": "r²SCAN", "program": "dft", "energy_above_hull_meV_per_atom": 59, "magnetic_order": "none"}, "notes_on_the_results": {"notes": ["By Löwdin's projections in the DFT code, Au1's d orbitals hold 9.71 electrons, and dxy + dx²−y² − (dxz + dyz)/2 − dz² is −0.03, with z along the axis of Vzz; Au2's d orbitals hold 9.72 electrons, and dxy + dx²−y² − (dxz + dyz)/2 − dz² is −0.03, with z along the axis of Vzz; Au3's d orbitals hold 9.70 electrons, and dxy + dx²−y² − (dxz + dyz)/2 − dz² is +0.04, with z along the axis of Vzz. These counts move charge from anions to cations, so they compare only between sites with like neighbours, and to about 0.03 electron. A positive imbalance makes Vzz more positive, but uneven p orbitals, which aren't counted, often outweigh it.", "The gradient at Au1, Au2 and Au3 is less sure than the known error says. Those of linear gold(I) were 11 to 38% too small, and those of square-planar gold(III) up to 1.9 mm/s off, most of all where the measured one is near zero.", "At Sr and In, a coarser mesh of k-points may change the gradient by up to a quarter, or by 0.04 × 10²¹ V/m² where it is small."]}, "run_times": {"this_property": ["r²SCAN single point with electric field gradients (11 atoms, 792 k-points): 31 s on 16 vCPUs (Intel Xeon).", "r²SCAN single point with electric field gradients on a coarser k-mesh as a check (11 atoms, 384 k-points): 1.7 min on 4 vCPUs (Intel Xeon).", "r²SCAN single point (11 atoms, 384 k-points): 26 s on 16 vCPUs (AMD EPYC).", "Together these used 22 vCPU-minutes."]}}